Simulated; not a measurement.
{"formula": "CsMgH3", "space_group": "R-3m", "property": "large polarons", "method": {"name": "r²SCAN, by Fröhlich's model and Feynman's solution of it, from the band masses, the Born charges and the vibrations at Γ", "program": "dft", "known_error": "In our tests on six simple semiconductors and halides, the electrons' coupling lay within 20% of the value that follows from measurements in five (listed by Devreese, arXiv:cond-mat/0004497) and was half of it in CuCl (whose measured phonon we took from memory), and holes, edges of d or f bands and compounds of Pb, Bi or Po weren't tested."}, "notes": ["Masses are in electron masses, at the polar phonons' energy from each band edge, and α is the Fröhlich coupling. The model leaves out short-range forces, which can trap a carrier whatever its α.", "Here k is in the reciprocal vectors of the cell that is given.", "The remaining notes are on the crystal's structure and ground state.", "The measured crystal that matches it was made under high pressure, and may be only metastable at normal pressure.", "The gap in r²SCAN is typically 20 to 30% too narrow, by our tests."], "values": {"electron_frohlich_coupling": 1.26, "electron_polaron_binding_meV": 136, "electron_polaron_mass_m_e": 0.52, "hole_frohlich_coupling": 2.38, "hole_polaron_binding_meV": 260, "hole_polaron_mass_m_e": 2.5, "mean_longitudinal_polar_phonon_meV": 106}, "structure": {"cell": {"a": 6.232, "c": 22.249}, "sites": [["Cs", "3a", 0, 0, 0], ["Cs", "6c", 0, 0, 0.2132], ["Mg", "3b", 0, 0, 0.5], ["Mg", "6c", 0, 0, 0.3791], ["H", "9e", 0.5, 0, 0], ["H", "18h", 0.1362, 0.8638, 0.5591]], "relaxed_in": "r²SCAN", "starting_structure": "a measured one, of the deuterated compound, from the Crystallography Open Database"}, "ground_state": {"method": "r²SCAN", "program": "dft", "energy_above_hull_meV_per_atom": 0, "magnetic_order": "none"}, "notes_on_the_results": {"notes": ["ε∞ is 3.37 and ε₀ is 7.89, and 1/ε∞ − 1/ε₀, as a mean over directions, is 0.170. The longitudinal polar modes that screen most lie between 100 and 134 meV.", "Electrons, at the zone-boundary point k = (0, 0, 1.5): the conductivity mass is 0.41, and α uses ⟨√m⟩² = 0.40. Summed over the polar modes, α is 1.26, and with a mean phonon of 106 meV the length √(ħ/2mω) is 9.4 Å. The polaron is bound by 136 meV, and its mass is 0.52.", "Holes, at the zone-boundary point k = (0.5, 0, 0.5): the conductivity mass is 1.4, and α uses ⟨√m⟩² = 1.4. Summed over the polar modes, α is 2.38, and with a mean phonon of 106 meV the length √(ħ/2mω) is 5.0 Å. That is only a few atomic spacings, so the model's values are rough, and the carrier may well trap itself and hop. The polaron is bound by 260 meV, and its mass is 2.5. With the band's anisotropy, the coupling adds to the polaron's mass, to first order, as α = 2.83 would in a round band. By direction and band, the masses run from about 0.83 to 4.9 or more, so one mass stands for them only roughly.", "Each band within 0.12 eV of an edge is calculated out to 0.4 Å⁻¹ from it, and interpolated smoothly between the calculated directions. The conductivity mass is from the carriers' mean squared speed in those bands, by Boltzmann's weights. Their kT is set to two fifths of the phonons' energy, so that a parabolic band's current would be carried at that energy.", "For the coupling and the range of masses, a band is taken as a parabola in each direction, which understates α and the polaron's mass where it flattens further out. Where it doesn't reach the phonons' energy, the parabola is fitted where it comes nearest to that, and is rough. In the coupling, a split-off band counts by its Boltzmann factor at 300 K, or is left out if it's over 0.04 eV away and flat in some direction. A polaron's mass is the conductivity mass times the factor that Feynman's whole solution gives for the ellipsoid that best fits its band."]}, "run_times": {"this_property": ["r²SCAN DFPT Γ-point phonons, permittivity and Born charges with their ground state (15 atoms, 49 k-points, further k-points of its own for the field's response): 17 s on 16 vCPUs (AMD EPYC).", "r²SCAN single point with band energies, 2 runs (15 atoms, 49 k-points): 6 s (bands at 56 k-points) and 7 s (bands at 98 k-points) on 16 vCPUs (AMD EPYC).", "Together these used 8.0 vCPU-minutes."]}}